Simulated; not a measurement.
{"formula": "C32H26N2", "space_group": "P-1", "property": "relaxed structure and formation energy", "method": {"name": "r²SCAN+rVV10", "program": "dft", "known_error": "On molecular and organic crystals with hydrogen in our tests, none with a Hubbard U, it put 14 formation energies 0.1 eV per atom below their measured enthalpies, and made volumes 5% too small, on average. Its competing phases and elements may have used any of our builds. Put on one zero, their energies agreed within 0.13 meV per atom in nine of ten, but about one magnetic run in fifty ended in another state."}, "notes": ["The hull is built from a list of measured and predicted phases of these elements, in the same method. Most of those were relaxed by a learned potential and then loosely by DFT, which in a few left the potential's cell as it was.", "The formation energy leaves out zero-point energy, which matters with so much hydrogen.", "The cohesive energy is relative to free atoms, and not to free molecules.", "An organic compound can lie far above the hull and still keep, since its bonds change only over high barriers.", "The groups are judged by their atoms' distances, and leave out bonds to metals.", "A label such as C1 counts that element's sites, in the structure's order.", "The formation energy is relative to graphite, H₂ molecules and N₂ molecules.", "Our list of phases has no other structure of this formula, so none was compared.", "In a crystal of molecules, the gap in r²SCAN+rVV10 was typically 35 to 45% narrower than by G₀W₀ in our tests."], "structure": {"cell": {"a": 8.274, "b": 9.036, "c": 8.945, "alpha": 78.37, "beta": 65.99, "gamma": 66.69}, "sites": [["C", "2i", 0.0185, 0.3931, 0.3497], ["C", "2i", 0.0429, 0.9577, 0.8437], ["C", "2i", 0.0718, 0.2322, 0.406], ["C", "2i", 0.1094, 0.9041, 0.0914], ["C", "2i", 0.1324, 0.4418, 0.2007], ["C", "2i", 0.1527, 0.8615, 0.9348], ["C", "2i", 0.2376, 0.1196, 0.3115], ["C", "2i", 0.2994, 0.3291, 0.1053], ["C", "2i", 0.3245, 0.2427, 0.7948], ["C", "2i", 0.3412, 0.1952, 0.6492], ["C", "2i", 0.3504, 0.1677, 0.1611], ["C", "2i", 0.406, 0.702, 0.5002], ["C", "2i", 0.4207, 0.3796, 0.9449], ["C", "2i", 0.4216, 0.6546, 0.3557], ["C", "2i", 0.4421, 0.3202, 0.7941], ["C", "2i", 0.4747, 0.2235, 0.5013], ["H", "2i", -0.0168, 0.1947, 0.523], ["H", "2i", 0.0755, 0.9246, 0.722], ["H", "2i", 0.1112, 0.5181, 0.5781], ["H", "2i", 0.0917, 0.5673, 0.1573], ["H", "2i", 0.195, 0.8294, 0.1626], ["H", "2i", 0.2182, 0.2214, 0.909], ["H", "2i", 0.2719, 0.7538, 0.8845], ["H", "2i", 0.2486, 0.1367, 0.6514], ["H", "2i", 0.2802, -0.0059, 0.3543], ["H", "2i", 0.3025, 0.6782, 0.615], ["H", "2i", 0.3325, 0.5934, 0.3555], ["H", "2i", 0.4809, 0.0802, 0.0883], ["H", "2i", 0.4851, 0.188, 0.388], ["N", "2i", 0.49, 0.524, 0.0725]], "relaxed_in": "r²SCAN+rVV10", "before_relaxation": {"source": "a measured one from the Crystallography Open Database", "space_group": "P-1", "cell": {"a": 8.646, "b": 9.096, "c": 9.217, "alpha": 78.01, "beta": 64.23, "gamma": 67.39}, "sites": [["C", "2i", 0.0259, 0.3886, 0.348], ["C", "2i", 0.0289, 0.9446, 0.8599], ["C", "2i", 0.0801, 0.2333, 0.406], ["C", "2i", 0.1122, 0.9179, 0.0803], ["C", "2i", 0.1365, 0.4378, 0.2001], ["C", "2i", 0.1411, 0.8617, 0.9401], ["C", "2i", 0.243, 0.1269, 0.3164], ["C", "2i", 0.3018, 0.331, 0.1088], ["C", "2i", 0.322, 0.253, 0.8049], ["C", "2i", 0.3372, 0.2053, 0.6644], ["C", "2i", 0.3534, 0.1752, 0.1676], ["C", "2i", 0.4102, 0.7026, 0.4874], ["C", "2i", 0.4215, 0.3825, 0.9483], ["C", "2i", 0.4243, 0.6549, 0.348], ["C", "2i", 0.4401, 0.3248, 0.8007], ["C", "2i", 0.4705, 0.2284, 0.5182], ["H", "2i", 0.0063, 0.1994, 0.5086], ["H", "2i", 0.0463, 0.9053, 0.7642], ["H", "2i", 0.0907, 0.5398, 0.5929], ["H", "2i", 0.1008, 0.5463, 0.1631], ["H", "2i", 0.1878, 0.86, 0.1375], ["H", "2i", 0.2326, 0.2335, 0.9055], ["H", "2i", 0.2408, 0.7682, 0.8972], ["H", "2i", 0.2554, 0.1588, 0.6655], ["H", "2i", 0.2786, 0.0201, 0.3579], ["H", "2i", 0.318, 0.6875, 0.588], ["H", "2i", 0.3439, 0.6047, 0.3529], ["H", "2i", 0.464, 0.1011, 0.1024], ["H", "2i", 0.4792, 0.1971, 0.4221], ["N", "2i", 0.4895, 0.5234, 0.073]]}}, "values": {"formation_energy_eV_per_atom": 0.034, "energy_above_hull_meV_per_atom": 190, "cohesive_energy_eV_per_atom": 5.25, "band_gap_eV": 2.41, "gap_is_direct": false, "least_direct_gap_eV": 2.43, "density_g_per_cm3": 1.3, "volume_Å3_per_atom": 9.34, "magnetic_order": "none", "covalent_groups_of_non_metals_per_formula_unit": {"C26H20N2": 1, "C6H6": 1}, "dimensions_of_bonding": 0, "is_polar": false, "nearest_neighbours_Å": {"C–H": 1.08, "C–N": 1.3, "C–C": 1.38}, "neighbours": {"C1, C2, C3, C4, C5, C6, C7, C9, C10, C11, C12, C14 and C16": "1 H at 1.08 to 1.09 Å and 2 C at 1.38 to 1.40 Å (C–C–C 120 to 121°)", "C8 and C15": "3 C at 1.39 to 1.48 Å", "C13": "1 N at 1.30 Å and 2 C at 1.47 and 1.48 Å", "H1, H2, H3, H4, H5, H6, H7, H8, H9, H10, H11, H12 and H13": "1 C at 1.08 to 1.09 Å", "N": "1 C at 1.30 Å and 1 N at 1.37 Å (C–N–N 114°)"}, "lowest_mixture_of_other_formulas": [{"formula": "C", "share_of_atoms": 0.45}, {"formula": "CH4", "space_group": "I-43m", "share_of_atoms": 0.417, "formation_energy_eV_per_atom": -0.258, "structure_is_from": "the Materials Project"}, {"formula": "NH3", "space_group": "P2_13", "share_of_atoms": 0.133, "formation_energy_eV_per_atom": -0.365, "structure_is_from": "the Materials Project"}], "energy_above_that_mixture_meV_per_atom": 190}, "measured": ["Measured at 223 K: a = 8.646 Å, b = 9.096 Å, c = 9.217 Å, α = 78.01°, β = 64.23° and γ = 67.39° (Imai et al., X-ray Structure Analysis Online, 2011; COD 1551739). The relaxed volume is 6.9% smaller. In the measured cell, the relaxed fractional coordinates put every atom but H within 0.20 Å of its measured place, and every H within 0.41 Å. A measured place of H is often rough, above all where it was found with X-rays, which hardly see H and put it too near the atom that it is bonded to."], "notes_on_the_results": {"notes": ["DFT reaches this structure both by itself and after a learned potential has taken the relaxation's first steps. No distortion of lower symmetry was looked for, except any that an order of spins or orbitals brings, so the crystal may be unstable against one.", "Its volume ends 7% smaller than in the measured structure from which it began. The calculation leaves out thermal and zero-point expansion.", "The strongest bonds, judged by their lengths, form separate C₂₆H₂₀N₂ and C₆H₆ groups, and the shortest contact between those is H–H at 2.20 Å. That joins two of one kind of part, and not parts of different kinds. Between atoms other than H it is C–C at 3.20 Å.", "No moments survive from a start with parallel spins.", "The band gap is indirect, from the zone-boundary point k = (0, 0, 0.5) to the zone-boundary point k = (0, 0.5, 0). The least direct gap lies at the zone-boundary point k = (0, 0.5, 0). Here k is in the reciprocal axes of the conventional cell."]}, "run_times": {"relaxation_and_ground_state": ["The learned potential PET-MAD, first guess at the structure, which DFT may not use (60 atoms): 24 s on 4 vCPUs (Intel Xeon).", "r²SCAN+rVV10 single point, 2 runs (60 atoms, 3×3×3 k-mesh, spin-polarised): 17 to 18 s each on 16 vCPUs (AMD EPYC).", "r²SCAN+rVV10 relaxation, 4 runs (60 atoms): from 18 s (18 k-points, 8 steps) to 47 s (3×3×3 k-mesh, 12 steps) on 16 vCPUs (AMD EPYC), summing to 1.8 min.", "r²SCAN+rVV10 single point with band energies, 2 runs (60 atoms, 3×3×3 k-mesh): 18 s (bands at 51 k-points) and 25 s (bands at 106 k-points) on 16 vCPUs (AMD EPYC).", "Together these used 50 vCPU-minutes."]}}